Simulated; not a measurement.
{"formula": "Y4AuZn2Al", "space_group": "R-3m", "property": "optical response and colour of a metal", "method": {"name": "r²SCAN", "program": "dft", "known_error": "In our tests on 21 metals, its reflectance near 633 nm missed the measured one by 4 percentage points in the median, but by 19 to 28 in copper, TiN and AuAl₂, and in an earlier test by 38 in VN."}, "notes": ["The spectrum is that of independent particles, without local fields or spin–orbit coupling. The free electrons' damping isn't calculated, but taken as 0.1 eV. The transitions between bands are smeared by 0.1 eV, and their lifetimes, which would smooth peaks and dips, are left out.", "A reflectance is a flat surface's at normal incidence, and the colour is that of its mirror reflection in daylight. They and ε are means over polarisations. The film is free-standing and has that mean ε, and the sunlight is AM1.5G. The sphere is far smaller than the wavelength, and a value for a range is a mean over photon energy.", "The lowest plasmon is taken as the first energy at which ε₁ rises through zero with an ε₂ under 2, or under 5 if that zero is sharp. The strongest peak of energy loss can lie far higher. Over 8 eV ε₁ often grazes zero, so the plasmon can be many eV wide, and another zero could have counted. Its energy hasn't been tested against measurement."], "values": {"unscreened_plasma_energy_of_free_electrons_eV": 3.67, "least_unscreened_plasma_energy_over_polarisations_eV": 3.4, "polarisation_of_plasmon_and_onset": "across c", "lowest_plasmon_eV": 12.59, "interband_onset_eV": null, "reflectance_percent": {"450 nm": 51, "550 nm": 50, "633 nm": 49, "650 nm": 50}, "permittivity_at_633_nm": {"ε1": 2.2, "ε2": 18}, "interband_ε2": {"0.5 eV": 49, "0.75 eV": 24, "1 eV": 18, "1.25 eV": 18, "1.5 eV": 21, "2 eV": 17, "3 eV": 13, "5 eV": 4.6}, "colour_CIELAB": {"L*": 76, "a*": 0, "b*": -1, "C*": 1}, "sunlight_absorbed_by_an_opaque_piece_percent": 46, "daylight_through_a_10_nm_film_percent": 26, "width_of_hyperbolic_range_eV": 0.0, "absorption_of_a_small_sphere_in_water_um2_per_um3": {"400 to 700 nm": 16, "700 to 1350 nm": 6.7}, "mean_interband_ε2_from_800_to_2500_nm": 23}, "structure": {"cell": {"a": 5.065, "c": 24.83}, "sites": [["Y", "6c", 0, 0, 0.1227], ["Y", "6c", 0, 0, 0.3731], ["Au", "3a", 0, 0, 0], ["Zn", "6c", 0, 0, 0.2455], ["Al", "3b", 0, 0, 0.5]], "relaxed_in": "r²SCAN", "starting_structure": "a calculated one from the Alexandria database"}, "ground_state": {"method": "r²SCAN", "program": "dft", "energy_above_hull_meV_per_atom": 18, "magnetic_order": "none"}, "notes_on_the_results": {"notes": ["The free electrons' plasma energy is 3.67 eV (3.8 across c and 3.4 along c). The plasmon is given for light polarised across c, where the crystal conducts best. That polarisation's ε₁ first rises through zero at 1.06 eV, but with an ε₂ of 14 that is too damped to count as a plasmon. The lowest zero that is sharp, or has little loss, is the plasmon at 12.59 eV.", "Up to 8 eV, the mean ε₂ of the transitions between bands has a local peak of 6.3 at 6.5 eV. For light polarised across c, the ε₂ of the transitions between bands is already over 1 at 0.3 eV, the lowest energy that is looked at, so no onset is given. A clear window, in which it stays under 1 just above the plasmon, is looked for only where the plasmon lies under 5 eV.", "At 633 nm, depending on the polarisation, it reflects 51% across c and 45% along c, a contrast of 6 points.", "Between 0.5 and 5 eV, a small sphere of it in water absorbs with its most prominent peak at 4.88 eV, where its cross-section for each volume is 99 μm² per μm³ and ε is −2.2 + 4.5i for the polarisation that absorbs most. The sphere's plasmon needs ε₁ near −3.5 and a small ε₂.", "From 1.06 eV to 1.79 eV, ε₁ is negative for one polarisation and positive for another, and that is the widest of several such stretches. But to count as hyperbolic it has to be larger in size than ε₂ in both, and no such range is 0.05 eV wide. Within that stretch it comes nearest at 1.12 eV, where ε is 2.7 + 15i across c and −4.1 + 25i along c."]}, "run_times": {"this_property": ["r²SCAN single point with independent-particle optics (8 atoms, 392 k-points, 118 bands, k·p interpolation between the k-points): 68 s on 4 vCPUs (AMD EPYC)."]}}